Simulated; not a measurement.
{"property": "capture of carriers at a defect's level", "host": "α-Al₂O₃", "formula": "Al2O3", "space_group": "R-3c", "defect": "La on a site of Al next to Mg on a site of Al", "symbol": "La_Al–Mg_Al", "level": "(+1/0)", "series": ["Capture at the levels of La_Al–Mg_Al in α-Al₂O₃", "Capture at the (+1/0) level of La_Al in α-Al₂O₃, alone and with a neighbouring defect", "Capture at the (+1/0) level of Mg_Al in α-Al₂O₃, alone and with a neighbouring defect"], "method": "Every value is calculated by DFT, and not measured, in our plane-wave PAW DFT code. Each is under its method's name: the screened hybrid HSE06; DD-r²SCAN, which is r²SCAN with a share of 1/ε∞ = 0.322 of unscreened exact exchange; the middle-range hybrid HISS; or plain r²SCAN, whose gap is too narrow. The cell has 190 sites, on r²SCAN's lattice, with one mean-value k-point and smooth cutoffs centred on 510 eV (HSE06 and HISS) and 540 eV (DD-r²SCAN and r²SCAN). Each charge's start came from a search of many sites, shapes and spins in r²SCAN and HSE06, on an earlier build. HSE06 relaxed those starts. To find two states that a downhill path joins, one charge's structure is then given the other charge and relaxed. Each method relaxed both states at those spins, and followed each along the line through the minima, with closed shells kept unpolarised. Lower electronic states were searched for at both minima's structures, and not at the other points. The points take a looser SCF tolerance than the default, which moved a test's energy by under 0.2 meV. Where the carrier leaves its orbital on the defect, the difference of the two curves is extended as a straight line. Levels have Kumagai and Oba's correction (Phys. Rev. B 89, 195205), and count from that method's own band edges. The ions beyond the cell are added, as a second vibration that a point charge displaces, to the relaxation energies, Huang–Rhys factors, light, barriers and cross-sections. Cross-sections follow Alkauskas, Yan and Van de Walle (Phys. Rev. B 90, 075202), on each method's anharmonic curves. All take HSE06's electron–phonon coupling with the bands within 26 meV of the edge, uncorrected for the cell's charge, and a point charge's Sommerfeld factor at HSE06's harmonic mean mass. That analysis is by our own code. There is no spin–orbit coupling, dispersion term, vibrational entropy or narrowing of the gap by vibrations.", "lab_check": {"result": "This kind missed most of the marks that were set before it was compared with measurements. Only its levels passed. The figures are HSE06's, mostly for Si, Ge and GaN, and no gate oxide or silicon nitride was checked.", "levels": "Passed in HSE06 and DD-r²SCAN, and missed in the other two. 55 of 57 were found, and missed by 0.13 eV on average (10% of the gap), and by up to 0.67. DD-r²SCAN's missed by 0.13, HISS's by 0.18 and r²SCAN's by 0.28. Differences within a host missed by 0.14 eV, which is 90% of their mean size, though those over 0.2 eV had the right sign in 93% of pairs. The only three in oxides (Ga₂O₃ and ZnO) were all about 0.4 eV too shallow (34 to 71% of their depth). HSE06's gaps of GaN and AlN are 8% too narrow, and the other hybrids' 5 to 16% too wide. Oxides' gaps may be further off.", "relaxation_energies": "Missed. 20 were too large by 0.17 eV on average (53% of the measured mean), as an offset and not a factor, and the other hybrids' were larger still. In GaN about 0.07 eV of that comes from how the measured ones are defined. Changes within a host were good to 28%, and those over 0.1 eV had the right sign in 96% of pairs. Ten phonon energies were 37% too low, largely as they leave out the ions beyond the cell.", "light": "Missed. All 16 energies were too low, by 0.45 eV on average (17%; DD-r²SCAN's missed by 12% and HISS's by 11%) and by up to 1.3 in ZnO, though changes over 0.2 eV within a host all had the right sign. Ten widths in GaN were within 11% on average, but their order was unreliable.", "cross_sections": "Missed badly. 30 of 44 got a value. The 16 that release under three times their relaxation energy were off by a median factor of 10, and by up to 10⁵. The other 14 were off by a median factor of about 6,000, and by up to 10¹⁰ or more, nearly all too low, as were all 7 at attractive centres.", "barriers": "Missed. The cross-sections' own had a value for only 11, which missed by 0.02 eV on average, or as much as their size. Of the 16 classical barriers on the curves, 8 were under 0.1 eV, and the rest were 0.12 to 2.3 eV. So a high barrier or a small cross-section here doesn't show that the real capture is slow."}, "known_error": "A random sample, of 69 levels of 25 defects, was repeated in HSE06 in a cell about twice as large, at one k-point. In gaps over 2 eV the levels moved by 0.3% of the gap on average, the relaxation energies by 1.5% of their mean and the barriers by 5% of theirs. In narrower gaps those were 1.3%, 7% and 27%, the last mostly in a few cases. Cross-sections typically moved under twofold, but at worst by over 10⁵ (in Ge). By the later, fuller set of those repeats, about one in nine distances between the minima, and one in seven Huang–Rhys factors, moved by 10% or more. Searching 26 crossings in all coordinates changed their barriers by about 20% of their mean, and lowered 5 by over 0.1 eV. In a small cell, VASP's HSE06 repeated 172 sums of the two relaxation energies to 0.3% of their mean in the wider gaps, and to 0.5% in the narrower. In one more it ended in another electronic state, and was 55% higher. A barrier that rests on an extended curve is rough. Searching 61 defects again, with three times the random moves, found a lower state at 7 of their 183 stable charges (4%).", "definitions": "Q is the mass-weighted distance along the straight line from the higher charge's minimum (x = 0) to the lower's (x = 1). A charge's relaxation energy is its energy at the other's structure above its own minimum. Its phonon energy is from the cell's curvature along Q about that minimum, and its Huang–Rhys factor counts the phonons in its relaxation. A barrier on the curves is the least classical energy at which the two states meet, with the carrier at its band's edge. Tunnelling or a crossing off the line can make a real activation energy far lower, and a repulsive centre's field adds to it. Marcus's is (released − λ)²/4λ, for the mean relaxation energy λ, where the two are within twofold. A capture is inverted if it releases more than the final charge's relaxation energy. Light's energies are vertical ones, between the level and that band's edge. They're given where they lie in the gap and both charges keep the carrier on the defect, and don't show that it glows. A width is at half height, for a Gaussian. It takes one vibration along the line for all those in the cell, and so is narrower than they would give wherever soft and stiff ones both take part. A cross-section is for direct capture by many phonons alone, into one final structure, and is the coefficient over √(3kT/m), with the density-of-states mass. It leaves out capture through excited or hydrogen-like states, other vibrations, Auger capture and light, so a real one can be far larger. The carrier is taken to be in its band, though many oxides trap holes by themselves. A host's atom between the sites, with an empty site beside it, has sometimes just swung aside by about 1 Å, with its bonds whole. A small v is a vacancy.", "notes_with_values_in_HSE06_unless_they_name_another_method": ["Some of these results are doubtful; see the notes after them."], "band_gap_eV": {"HSE06": 8.11, "DD-r²SCAN": 10.15, "HISS": 9.45, "r²SCAN": 7.15}, "level_above_valence_band_eV": {"HSE06": 0.67, "DD-r²SCAN": 1.66, "HISS": 1.12, "r²SCAN": 0.13}, "distance_between_the_minima_u½Å": {"HSE06": 1.98, "DD-r²SCAN": 2.26, "HISS": 2.23, "r²SCAN": 1.04}, "longest_move_of_an_atom_Å": {"HSE06": 0.18, "DD-r²SCAN": 0.22, "HISS": 0.21, "r²SCAN": 0.06}, "part_of_each_relaxation_energy_from_ions_beyond_the_cell_eV": 0.39, "states": [{"charge": 1, "net_spin_μB": 2, "structure_in_HSE06": "One Mg lies on a 6-fold site of Al, with 6 O at 1.89 to 2.27 Å. One La lies 0.56 Å from a 6-fold site of Al, with 10 O at 2.14 to 2.98 Å. Those two atoms are 3.25 Å apart.", "relaxation_is_a_rough_one_from_an_extended_curve_in": "HSE06 and r²SCAN", "relaxation_energy_eV": {"HSE06": 1.07, "DD-r²SCAN": 1.4, "HISS": 1.35, "r²SCAN": 0.56}, "phonon_energy_meV": {"HSE06": 44, "DD-r²SCAN": 47, "HISS": 47, "r²SCAN": 37}, "Huang_Rhys_factor": {"HSE06": 19.0, "DD-r²SCAN": 25.0, "HISS": 24.0, "r²SCAN": 8.1}}, {"charge": 0, "net_spin_μB": 1, "structure_in_HSE06": "One Mg lies on a 6-fold site of Al, with 6 O at 1.88 to 2.27 Å. One La lies 0.57 Å from a 6-fold site of Al, with 10 O at 2.14 to 3.01 Å. Those two atoms are 3.24 Å apart.", "relaxation_energy_eV": {"HSE06": 1.57, "DD-r²SCAN": 1.92, "HISS": 1.91, "r²SCAN": 0.62}, "phonon_energy_meV": {"HSE06": 54, "DD-r²SCAN": 54, "HISS": 54, "r²SCAN": 42}, "Huang_Rhys_factor": {"HSE06": 25.0, "DD-r²SCAN": 32.0, "HISS": 32.0, "r²SCAN": 9.0}}], "electron_capture": {"reaction": "La_Al–Mg_Al(+1) + e⁻ → La_Al–Mg_Al(0)", "centre": "attractive", "energy_released_eV": {"HSE06": 7.44, "DD-r²SCAN": 8.49, "HISS": 8.33, "r²SCAN": 7.02}, "barrier_rests_on_an_extended_curve_in": "HSE06, DD-r²SCAN, HISS and r²SCAN", "barrier_on_the_curves_eV": {"HSE06": "over 2.5", "DD-r²SCAN": "over 2.5", "HISS": "over 2.5", "r²SCAN": "over 2.5"}, "Marcus's_barrier_eV": {"HSE06": "over 2.5", "DD-r²SCAN": "over 2.5", "HISS": "over 2.5", "r²SCAN": "over 2.5"}, "emitted_light_eV": {"HSE06": 5.87, "DD-r²SCAN": 6.57, "HISS": 6.42, "r²SCAN": 6.4}, "its_width_at_0_K_eV": {"HSE06": 0.67, "DD-r²SCAN": 0.8, "HISS": 0.8, "r²SCAN": 0.54}, "absorbed_light_that_frees_the_carrier_eV": {"DD-r²SCAN": 9.89}, "doubts_on_the_cross_section": "In HSE06 the capture releases over three times its relaxation energy, where one vibration gives far too little, and other routes usually take over. An attractive centre often captures much faster through its hydrogen-like states.", "direct_multiphonon_cross_section_at_300_K_cm²": {"HSE06": "under 1e-24", "DD-r²SCAN": "under 1e-24", "HISS": "under 1e-24", "r²SCAN": "under 1e-24"}, "in_HSE06": {"coupling_eV_per_u½Å": 0.016, "coupling_taken_at": "La_Al–Mg_Al(+1)", "Sommerfeld_factor_at_300_K": 10.0}}, "hole_capture": {"reaction": "La_Al–Mg_Al(0) + h⁺ → La_Al–Mg_Al(+1)", "centre": "neutral", "energy_released_eV": {"HSE06": 0.67, "DD-r²SCAN": 1.66, "HISS": 1.12, "r²SCAN": 0.13}, "barrier_rests_on_an_extended_curve_in": "HSE06, DD-r²SCAN and HISS", "barrier_on_the_curves_eV": {"HSE06": 0.05, "DD-r²SCAN": 0.0, "HISS": 0.03, "r²SCAN": 0.09}, "Marcus's_barrier_eV": {"HSE06": 0.08, "DD-r²SCAN": 0.0, "HISS": 0.04, "r²SCAN": 0.09}, "emitted_light_eV": {"DD-r²SCAN": 0.26}, "absorbed_light_that_frees_the_carrier_eV": {"HSE06": 2.24, "DD-r²SCAN": 3.58, "HISS": 3.02, "r²SCAN": 0.75}, "doubts_on_the_cross_section": "The coupling along the line is very weak, as it is where symmetry forbids it, so other vibrations, or a band just past the edge, may carry the capture.", "direct_multiphonon_cross_section_at_300_K_cm²": {"HSE06": 3.6e-17, "DD-r²SCAN": 1.4e-16, "HISS": 6.4e-17, "r²SCAN": 3.9e-18}, "its_range_among_the_hybrids_in_decades": 0.6, "in_HSE06": {"coupling_eV_per_u½Å": 0.0034, "coupling_taken_at": "La_Al–Mg_Al(+1)", "Sommerfeld_factor_at_300_K": 1.0, "coefficient_at_300_K_cm³_per_s": 2.9e-10, "cross_section_cm²": {"150 K": 4.8e-17, "450 K": 3.2e-17}, "its_activation_energy_near_300_K_eV": -0.01}}, "agreement_between_methods": {"the_level_lies": {"in the gap's lower half": "HSE06, DD-r²SCAN, HISS and r²SCAN"}, "the_lower_barrier_on_the_curves_is": {"the hole's": "HSE06, DD-r²SCAN, HISS and r²SCAN"}, "the_electron's_capture_is": {"inverted": "HSE06, DD-r²SCAN, HISS and r²SCAN"}, "the_hole's_capture_is": {"not inverted": "HSE06, HISS and r²SCAN", "inverted": "DD-r²SCAN"}, "range_of_λ_among_the_hybrids_as_percent_of_its_mean": 22}, "atoms_in_HSE06": {"orbital_that_takes_the_carrier": "By Löwdin's projections at x = 0.5 and one k-point, which can make like atoms differ, it has 38% on O13 (mostly p), 30% on O7 (mostly p) and 6% on La1 (mostly d), and 7% on the half of the atoms that is furthest from the defect.", "bonds_and_near_distances_that_change_most_Å_from_+1_to_0": ["O13–Al1 2.247 → 1.994", "O7–O13 2.11 → 2.30", "O13–Al3 1.940 → 1.801", "Al1–O11 1.810 → 1.918", "O14–Al2 1.887 → 1.980", "O7–La1 2.231 → 2.140", "O12–La1 3.139 → 3.062"], "columns": "atom | place at x = 0, in Å from the defect's middle | move to x = 1, in Å | moments at x = 0 and 1, in μB | Bader charges likewise", "nearest_atoms": ["Mg1 | -1.17 0.67 -0.91 | -0.01 0.00 0.00 | 0.01 0.01 | 1.74 1.74", "La1 | 1.17 -0.67 0.91 | -0.05 -0.05 -0.01 | 0.07 0.04 | 2.14 2.12", "O1 | -2.17 2.12 -1.59 | 0.00 0.01 0.00 | 0.00 0.00 | -1.72 -1.72", "O2 | 0.69 0.72 -1.46 | -0.03 0.01 -0.03 | 0.01 0.00 | -1.70 -1.71", "O3 | -1.96 -0.98 -1.64 | 0.00 0.00 0.00 | 0.00 0.00 | -1.72 -1.72", "O4 | -1.00 -0.60 0.63 | -0.04 0.00 0.00 | 0.35 0.38 | -1.32 -1.30", "O5 | 2.15 -2.55 0.60 | 0.02 -0.02 0.00 | 0.01 0.00 | -1.62 -1.63", "O6 | -0.34 1.89 0.68 | -0.04 0.00 0.00 | 0.00 0.00 | -1.70 -1.71", "O7 | 2.53 1.07 0.56 | -0.16 -0.08 0.04 | 0.31 0.01 | -1.39 -1.62", "O8 | -2.72 0.65 0.76 | -0.01 0.01 -0.01 | 0.48 0.45 | -1.28 -1.32", "O9 | 0.42 0.56 2.86 | -0.01 0.00 0.01 | 0.00 0.00 | -1.66 -1.67", "O10 | 0.48 -2.07 2.82 | 0.00 -0.02 0.02 | 0.01 0.00 | -1.66 -1.67", "O11 | 2.84 -0.89 -1.48 | 0.02 0.03 0.02 | 0.00 0.00 | -1.72 -1.71", "O12 | -0.24 -3.46 0.62 | 0.00 0.01 0.00 | 0.00 0.00 | -1.71 -1.71", "Al1 | 3.64 0.61 -0.85 | 0.02 0.11 0.14 | 0.01 0.00 | 2.58 2.59", "O13 | 4.42 1.98 0.75 | 0.05 -0.04 -0.11 | 0.52 0.00 | -1.25 -1.72", "Al2 | 3.58 3.46 1.52 | 0.06 -0.08 -0.07 | 0.01 0.00 | 2.59 2.59", "Al3 | 6.06 2.01 -0.28 | -0.02 0.01 0.06 | 0.01 0.00 | 2.59 2.59", "O14 | 2.86 4.66 2.80 | 0.02 -0.01 -0.01 | 0.00 0.00 | -1.73 -1.72"]}, "curves_in_HSE06": {"columns": "x | Q in u½Å | the cell's energy in eV above its own minimum, of La_Al–Mg_Al(+1) | of La_Al–Mg_Al(0). Brackets mark a point that the curve leaves out, as one charge's electrons are changing their state there or before it, and a dash one that wasn't obtained.", "points": ["-1.60 | -3.15 | 2.602 | –", "-1.18 | -2.33 | 1.404 | –", "-0.78 | -1.55 | 0.608 | –", "-0.40 | -0.80 | 0.157 | (1.722)", "0.00 | 0.00 | 0.000 | 1.177", "0.25 | 0.49 | 0.055 | 0.713", "0.50 | 0.99 | 0.204 | 0.328", "0.75 | 1.48 | 0.399 | 0.084", "1.00 | 1.98 | (0.558) | 0.000", "1.32 | 2.62 | (0.765) | 0.150", "1.64 | 3.25 | (1.225) | 0.614", "1.96 | 3.88 | – | 1.416", "2.28 | 4.51 | – | 2.619"]}, "host_crystal": {"primitive_cell_Å": ["-4.7596 0.0000 0.0000", "2.3798 -4.1219 0.0000", "-2.3798 1.3740 4.3321"], "supercell_matrix": [[-2, -3, -1], [0, 2, -1], [3, 0, -1]], "nearest_image_Å": 12.7, "means_over_directions_in_r²SCAN": {"optical_permittivity": 3.1, "static_permittivity": 10.1, "mean_longitudinal_optical_phonon_meV": 108}, "masses_of_one_band_and_valley_in_HSE06": {"electron": {"density_of_states": 0.38, "harmonic_mean": 0.38}, "hole": {"density_of_states": 2.1, "harmonic_mean": 0.9}}}, "notes_on_the_results": {"notes_with_values_in_HSE06_unless_they_name_another_method": ["The search for starts, in HSE06 or r²SCAN, met a state well under its own lowest La_Al–Mg_Al(+1), at this charge or another, in which the host had rearranged further or another defect had formed. That state wasn't taken as a start.", "In the search for starts La_Al–Mg_Al(+1) had another spin within 0.1 eV, so its spin is undecided.", "In DD-r²SCAN and HISS the carrier changes its orbital on the defect between the minima. The curves keep to one orbital, so barriers beyond that change are less sure."]}, "run_times": ["HSE06 relaxation and search for lower electronic states in our DFT code, 3 runs (190 atoms): 23 to 34 s each on one H100.", "HSE06 in our DFT code: both charges' relaxations, the points of both curves, and the searches for lower electronic states (190 atoms): 200 s on one H100.", "HSE06 relaxation of the perfect supercell, and band edges in the primitive cell, in our DFT code (190 atoms): 22 s on one H200.", "HSE06 electron–phonon couplings with the band edges in our DFT code (190 atoms): 135 s on one H100.", "DD-r²SCAN in our DFT code: both charges' relaxations, the points of both curves, and the searches for lower electronic states (190 atoms): 255 s on one H100.", "DD-r²SCAN relaxation of the perfect supercell, and band edges in the primitive cell, in our DFT code (190 atoms): 14 s on one H200.", "HISS in our DFT code: both charges' relaxations, the points of both curves, and the searches for lower electronic states (190 atoms): 276 s on one H100.", "HISS relaxation of the perfect supercell, and band edges in the primitive cell, in our DFT code (190 atoms): 28 s on one H200.", "r²SCAN in our DFT code: both charges' relaxations, the points of both curves, and the searches for lower electronic states (190 atoms): 736 s on 32 vCPUs (Intel Xeon 6975P-C).", "r²SCAN relaxation of the perfect supercell, and band edges in the primitive cell, in our DFT code (190 atoms): 12 s on 32 vCPUs (AMD EPYC)."]}